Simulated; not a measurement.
{"formula": "PdSn(BO3)2", "space_group": "P-1", "property": "orbital make-up of the electronic states", "method": {"name": "r²SCAN, with Löwdin's projections of the states", "program": "our DFT code", "known_error": "In our tests on 61 crystals, our DFT code and VASP agreed within 0.05 eV on a centre and 1 point on a share nine times in ten, but another choice of orbitals often changes a share by 10 to 60% of itself, and typically moves a centre by 0.1 eV, or by 0.3 for an early metal's d and 0.7 for a metal's p."}, "notes": ["Our DFT code projects the states on free atoms' orbitals, made orthogonal by Löwdin's method, and our own script averages over energy, so counts and shares are approximate.", "A shell's centre is the mean energy of the middle 80% of its filled states, over all its element's atoms, and its marks are the means around their 10% and 90% points. Its count includes its share of the bonds, so a formally empty shell has one too.", "What a shell has below the lowest energy that is counted, as in the 2s bands of N, O and F, is left out, so its count can be short.", "Energies are from the valence-band top, and states are counted down to −12 eV, or −17 for Sn 5s. A shell may have gaps between its marks, so its centre is a mean and needn't be a level. Weight in a distant band can pull a mark far out, and the centre too.", "The shares of the highest filled and the lowest empty state are means over any states that are degenerate with them. Those within 0.3 eV can differ, since a flatter band nearby can outweigh that state.", "The rest of the states lies in shells that aren't named, such as most elements' outer s, or in no orbital, as between the atoms. Most metals' empty p shells aren't projected on, so their neighbours' counts and shares take in part of that weight.", "These states are calculated without spin–orbit coupling, which would split Sn 5p.", "The remaining notes are on the crystal's structure and ground state.", "In our tests on compounds of Rh, Ir, Pd, Pt or Au with oxygen or a halogen, the gap in r²SCAN was typically 30 to 50% narrower than HSE06's, which may itself be too wide."], "values": {"filled_shells": {"Pd 4d": {"electrons_per_atom": 8.6, "centre_eV": -1.57, "lower_mark_eV": -5.5, "upper_mark_eV": -0.1}, "Sn 5s": {"electrons_per_atom": 0.7, "centre_eV": -8.81, "lower_mark_eV": -9.7, "upper_mark_eV": -4.3}, "Sn 5p": {"electrons_per_atom": 0.9, "centre_eV": -6.39, "lower_mark_eV": -8.2, "upper_mark_eV": -3.1}, "B 2p": {"electrons_per_atom": 1.0, "centre_eV": -6.07, "lower_mark_eV": -7.8, "upper_mark_eV": -3.2}, "O 2p": {"electrons_per_atom": 4.9, "centre_eV": -4.61, "lower_mark_eV": -7.9, "upper_mark_eV": -1.9}}, "shares_within_0.3_eV_of_the_valence_band_top_percent": {"Pd 4d": 72, "O 2p": 20, "B 2p": 1, "the rest": 7}, "shares_within_0.3_eV_of_the_conduction_band_bottom_percent": {"Pd 4d": 57, "O 2p": 29, "B 2p": 2, "Sn 5s": 1, "Sn 5p": 1, "the rest": 9}, "shares_of_the_highest_filled_state_percent": {"Pd 4d": 68, "O 2p": 25, "the rest": 6}, "shares_of_the_lowest_empty_state_percent": {"Pd 4d": 57, "O 2p": 24, "Sn 5s": 4, "B 2p": 2, "Sn 5p": 1, "the rest": 13}}, "structure": {"cell": {"a": 4.723, "b": 4.782, "c": 5.529, "alpha": 87.88, "beta": 69.9, "gamma": 64.75}, "sites": [["Pd", "1a", 0, 0, 0], ["Sn", "1g", 0, 0.5, 0.5], ["B", "2i", 0.4534, 0.8046, 0.2671], ["O", "2i", 0.2033, 0.0855, 0.2459], ["O", "2i", 0.2438, 0.2128, 0.736], ["O", "2i", 0.4099, 0.5434, 0.2913]], "relaxed_in": "r²SCAN", "starting_structure": "a calculated one from the Alexandria database"}, "ground_state": {"method": "r²SCAN", "program": "our DFT code", "energy_above_hull_meV_per_atom": 86, "magnetic_order": "none"}, "run_times": {"this_property": ["Our DFT code, r²SCAN single point with density of states (10 atoms, 210 k-points, 2,002-point k-mesh for the density of states): 24 s on 16 vCPUs (AMD EPYC)."]}}